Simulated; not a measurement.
{"formula": "FeCo2Ni", "space_group": "I-4m2", "property": "band gap", "method": {"name": "HSE06, without phonons or spin–orbit coupling", "program": "dft", "known_error": "In our tests HSE06 closed several narrow gaps, of up to 0.3 eV, and an optical one of 0.75 eV. A zero can also be false where the real crystal has a lower symmetry."}, "notes": ["The remaining notes are on the crystal's structure and ground state.", "r²SCAN puts the magnetic metals Cr, Fe and Co too low in energy beside many of their compounds, so one that has been made can seem unstable, most of all where that element is among its competing phases.", "r²SCAN can give a metal moments that are too large, or that the real one lacks, and can choose the wrong order."], "caution": "The crystal's structure or ground state is in some doubt; see the notes after the results.", "structure": {"cell": {"a": 3.557, "c": 6.912}, "sites": [["Fe", "2a", 0, 0, 0], ["Co", "2b", 0, 0, 0.5], ["Co", "2c", 0, 0.5, 0.25], ["Ni", "2d", 0, 0.5, 0.75]], "relaxed_in": "r²SCAN", "starting_structure": "a calculated one from the Alexandria database"}, "values": {"band_gap_eV": 0.0}, "ground_state": {"method": "r²SCAN", "program": "dft", "energy_above_hull_meV_per_atom": 80, "band_gap_eV": 0.0, "magnetic_order": "ferromagnetic"}, "notes_on_the_results": {"notes": ["Neither spin has a gap at the Fermi level in HSE06.", "The remaining notes are on the crystal's structure and ground state.", "Another structure of this formula, one from Alexandria in space group P4/mmm, lies 14 meV per atom below the crystal."]}, "run_times": {"this_property": ["HSE06 single point with band energies (4 atoms, 432 k-points, bands at 11 k-points, spin-polarised): 40 s on 16 vCPUs (AMD EPYC).", "HSE06 single point (4 atoms, 432 k-points, spin-polarised): 31 s on 16 vCPUs (AMD EPYC).", "Together these used 19 vCPU-minutes."]}}